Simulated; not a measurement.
{"molecule": "Ru(EtCp)Me", "what": "The cross section and rate for the ionisation of (ethylcyclopentadienyl)(methyl)ruthenium by electrons, with its polarisability, in the gas", "formula": "C8H12Ru", "ligands": {"EtCp": "ethylcyclopentadienyl", "Me": "methyl"}, "about": "Each species is calculated as one molecule in vacuum, in its lowest form found. Molecules are chosen to fill series, and some have never been made.", "series": ["The ions of M(EtCp)Me, in the gas", "The ions of RuMeX, in the gas", "The ions of Ru(EtCp)X, in the gas", "The ions of Ru(EtCp)₂₋ₙMeₙ, in the gas", "The ions of Ru(EtCp)Me(CO)ₙ, in the gas"], "method": {"structure": "The lowest form found of the neutral, a singlet, from starts that the learned potential OrbMol-v2 proposed. It was relaxed in ωB97X-D3(BJ), in PySCF.", "cross_section": "The binary-encounter-Bethe (BEB) model of Kim and Rudd (Phys. Rev. A 50, 3954), a formula with no fitted constant, on the binding and kinetic energies of Hartree–Fock orbitals from PySCF 2.15.1. Those are in def2-TZVP. The level with the largest share (50%) of the orbital that ωB97X-D3(BJ)'s ion lacks is moved to ωB97M-V's vertical ionisation energy, as is any that lies above that, and the others keep Hartree–Fock's energies, which are often too deep. The rates depend strongly on those levels, so they're rougher than the peak. It's the total over all the ions that a collision gives, but leaves out excitation followed by autoionisation. Orbitals of like energies are listed together. Atoms beyond Ne have that basis uncontracted, and SBKJC core potentials, after Huo and Kim (Chem. Phys. Lett. 319, 576). Ionisation from those cores is left out.", "on_G₀W₀'s_levels": "The same sum, on ωB97X-D3(BJ)'s orbitals in that basis, with their binding energies from PySCF's G₀W₀ (density-fitted, by analytic continuation), and with no level moved. Each estimates a band of the photoelectron spectrum, without spin–orbit coupling, though beyond about 20 eV a real band often breaks up into satellites. Levels that DFT puts deeper than 40 eV only keep DFT's energies, and are marked so. A level's make-up is Löwdin's, in the free atoms' orbitals.", "dipole_and_polarisability": "ωB97M-V without its VV10 term, in PySCF, with all electrons in x2c-TZVPPall and diffuse functions. The polarisability is the electronic part alone, from the dipole in small static fields."}, "checks_against_measurements": ["On 1 measured peak cross section of a transition metal's compound, BEB on Hartree–Fock's levels is off by 0.30 Å² (2.0%), but that is too few to judge. BEB on G₀W₀'s levels is off by 9.7%.", "The rates, and the cross sections away from the peak, aren't checked.", "On 23 measured first photoelectron bands of transition metals' compounds (mostly closed shells), G₀W₀ is off by a mean of 0.25 eV (2.6%) and at most 0.7 eV, which passes the limit of 5% that was set beforehand. Their deeper levels aren't checked.", "On 16 measured polarisabilities (of hydrides, halides, three metallocenes and OsO4), ωB97M-V is off by a mean of 0.31 Å³ (3.6%), which passes the limit of 6% that was set beforehand, as do its trends. It had no case like this one, so this counts as unchecked."], "vertical_ionisation_energy_eV": {"ωB97M-V": 7.06, "PBE0-D3(BJ)": 6.96, "r²SCAN-D4": 6.91, "B2GP-PLYP-D3(BJ)": 7.11}, "Hartree–Fock_orbitals_[binding_eV,kinetic_eV,electrons]": [[8.2, 38.2, 2, "moved to the ionisation energy"], [9.6, 60.9, 4], [10.1, 38.9, 2], [10.4, 49.9, 2], [10.9, 46.1, 2], [13.2, 31.6, 4], [13.5, 33.1, 2], [13.6, 26.1, 2], [13.9, 28.8, 2], [14.5, 30.1, 2], [14.6, 35.5, 2], [15.3, 33.8, 4], [15.9, 30.2, 2], [16.7, 24.5, 2], [18.8, 31.4, 2], [20.0, 32.6, 2], [20.5, 35.3, 2], [23.1, 36.0, 2], [23.6, 32.8, 2], [26.2, 40.8, 4], [28.6, 36.7, 2], [32.0, 39.3, 2], [59.2, 59.6, 6], [86.6, 37.1, 2], [305.5, 435.9, 16]], "BEB_cross_section_Å²": {"8 eV": 0.252, "10 eV": 0.869, "12 eV": 2.19, "15 eV": 4.69, "20 eV": 9.96, "30 eV": 17.6, "50 eV": 23.8, "70 eV": 25.1, "100 eV": 24.4, "200 eV": 19.4, "500 eV": 11.4, "1000 eV": 6.94}, "its_peak": {"eV": 74, "Å²": 25.1}, "BEB_rate_coefficient_for_Maxwellian_electrons_m³_per_s": {"kT = 2 eV": {"value": 1.3e-15, "with_the_methods'_highest_and_lowest_ionisation_energies": [1.2e-15, 1.4e-15]}, "kT = 3 eV": {"value": 7.5e-15, "with_the_methods'_highest_and_lowest_ionisation_energies": [7.4e-15, 7.8e-15]}, "kT = 5 eV": {"value": 4e-14, "with_the_methods'_highest_and_lowest_ionisation_energies": [3.9e-14, 4e-14]}, "kT = 10 eV": {"value": 1.8e-13, "with_the_methods'_highest_and_lowest_ionisation_energies": [1.8e-13, 1.9e-13]}}, "on_G₀W₀'s_levels": {"G₀W₀_levels_[binding_eV,kinetic_eV,electrons,make-up]": [[7.1, 48.9, 2, "51% Ru 4d, 43% C 2p"], [7.5, 59.8, 4, "80% Ru 4d"], [8.7, 47.5, 2, "51% C 2p, 43% Ru 4d"], [9.9, 40.2, 2, "70% C 2p, 24% Ru 4d"], [10.1, 42.7, 2, "60% C 2p, 31% Ru 4d"], [12.3, 33.2, 4, "64% C 2p, 33% H 1s"], [12.5, 33.7, 2, "75% C 2p, 20% H 1s"], [12.8, 27.1, 4, "59% C 2p, 34% H 1s"], [13.2, 29.8, 2, "80% C 2p"], [13.3, 36.2, 2, "76% C 2p, 20% H 1s"], [14.0, 34.4, 4, "70% C 2p, 22% H 1s"], [14.7, 31.0, 2, "70% C 2p, 23% H 1s"], [15.4, 25.0, 2, "68% C 2p, 26% H 1s"], [16.9, 32.8, 2, "59% C 2p, 21% H 1s"], [17.9, 32.1, 2, "51% C 2p, 25% H 1s"], [18.2, 36.0, 2, "50% C 2p, 24% C 2s"], [20.5, 35.3, 4, "44% C 2s, 34% H 1s"], [22.6, 41.7, 4, "52% C 2s, 28% C 2p"], [24.6, 37.5, 2, "60% C 2s, 20% C 2p"], [27.0, 40.0, 2, "63% C 2s, 23% C 2p"], [51.8, 60.2, 4, "99% Ru 4p", "DFT's"], [52.8, 59.5, 2, "97% Ru 4p", "DFT's"], [75.6, 37.4, 2, "95% Ru 4s", "DFT's"], [279.6, 435.5, 16, "99% C 1s", "DFT's"]], "BEB_cross_section_Å²": {"8 eV": 0.35, "10 eV": 1.68, "12 eV": 3.43, "15 eV": 6.98, "20 eV": 13.3, "30 eV": 21.9, "50 eV": 28.5, "70 eV": 29.6, "100 eV": 28.5, "200 eV": 22.4, "500 eV": 13.0, "1000 eV": 7.88}, "its_peak": {"eV": 70, "Å²": 29.6}, "BEB_rate_coefficient_for_Maxwellian_electrons_m³_per_s": {"kT = 2 eV": 2e-15, "kT = 3 eV": 1.1e-14, "kT = 5 eV": 5.5e-14, "kT = 10 eV": 2.4e-13}, "agreement": "Its first level, at 7.15 eV, is 1% above ωB97M-V's vertical ionisation energy without its spin–orbit shift. Its peak is 18% above that on Hartree–Fock's levels, and its rate at kT = 3 eV is 49% above theirs."}, "in_ωB97M-V": {"dipole_moment_D": 1.38, "mean_polarisability_Å³": 18.5}, "atoms_in_ωB97X-D3(BJ)_Å": "Ru 0.000 0.000 0.000; C -1.571 -1.250 -0.516; C -0.329 -1.981 -0.510; C 0.278 -2.715 -1.673; C 1.805 -2.747 -1.656; C 0.173 -1.915 0.846; C -0.777 -1.231 1.673; C -1.825 -0.786 0.830; H -2.223 -1.104 -1.377; H -0.076 -2.239 -2.601; H -0.118 -3.747 -1.679; H 2.195 -3.262 -2.548; H 2.210 -1.724 -1.640; H 2.189 -3.281 -0.773; H 1.113 -2.346 1.193; H -0.673 -1.026 2.737; H -2.678 -0.182 1.139; C 0.872 0.872 -1.645; H 1.934 1.079 -1.384; H 0.388 1.868 -1.760; H 0.858 0.378 -2.630", "run_times": ["ωB97X-D3(BJ) relaxations of a neutral species, with its vibrations, and its single points in four functionals and with spin–orbit coupling, and its ions at that structure, its Hartree–Fock orbitals and its dipole in small fields, in PySCF (21 atoms): 2,745 s on 8 vCPUs (AMD EPYC).", "ωB97X-D3(BJ) single points of a neutral and its cation, with the neutral's Hartree–Fock orbitals and G0W0 levels, in PySCF (21 atoms): 317 s on 8 vCPUs (AMD EPYC)."]}